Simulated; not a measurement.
{"formula": "TaSe2", "space_group": "P-6m2", "property": "surface energy and work function", "of": {"face": "(0 0 0 1)", "terminations": ["Se, with Ta at 1.67 Å, Se at 3.33 Å, Se at 6.45 Å, Ta at 8.11 Å, Se at 9.78 Å, Se at 12.89 Å and Ta at 14.55 Å beneath it as cut", "Se, with Ta at 1.66 Å, Se at 3.33 Å, Se at 6.49 Å, Ta at 8.16 Å, Se at 9.82 Å, Se at 12.93 Å and Ta at 14.60 Å beneath it as cut"]}, "method": {"name": "r²SCAN+rVV10 on a slab", "program": "dft", "known_error": "In our r²SCAN tests on four faces of Fe and Ni, work functions were 0.25 to 1.0 eV too low, and Fe's mean surface energy matched measurement; other magnets' are untested."}, "notes": ["The slab was started in the crystal's magnetic order, and no other was tried at the face.", "The surface stress is rough: in our test on one face of a metal, it went from 0.8 to 1.9 N/m with the mesh and the thickness.", "Layers, chains or molecules can stay where the learned potential left them, with forces under the limit, so the outer atoms' moves are unsure.", "The moments are sizes, for each element's outermost atoms, however deep those lie. Each is within a sphere whose radius is about 0.4 of its atom's shortest bond, so a change in that bond at the face changes the value by that alone.", "The cut breaks no bond between nearest neighbours.", "The slab's two sides differ, so its energy and stress are their means, and any pair of numbers is in the order of the terminations.", "The slab is bare and stoichiometric. A learned potential (PET-OMat) chose its cut and starting positions, from which r²SCAN+rVV10 relaxed it, with its middle held. A reconstruction may have been missed, and no other thickness was tried.", "The values leave out spin–orbit coupling.", "The remaining notes are on the crystal's structure and ground state.", "The magnetic orders were compared without spin–orbit coupling, which is strong on Ta, and can change which is lowest."], "caution": "The crystal's structure or ground state is in some doubt; see the notes after the results.", "structure": {"cell": {"a": 3.455, "c": 25.866}, "sites": [["Ta", "1a", 0, 0, 0], ["Ta", "1d", "1/3", "2/3", 0.5], ["Ta", "2g", 0, 0, 0.2491], ["Se", "2g", 0, 0, 0.4356], ["Se", "2h", "1/3", "2/3", 0.0644], ["Se", "2i", "2/3", "1/3", 0.1849], ["Se", "2i", "2/3", "1/3", 0.3136]], "relaxed_in": "r²SCAN+rVV10", "starting_structure": "a calculated one from the Materials Project", "slab": {"atoms": 12, "thickness_A": 25.9, "surface_cell": {"a": 3.46, "b": 3.46, "gamma": 120.0}}}, "values": {"mean_surface_energy_J_per_m2": 0.19, "cleavage_energy_meV_per_A2": 24.0, "work_function_eV": [5.52, 5.52], "mean_tensile_surface_stress_averaged_over_directions_N_per_m": -0.1, "outer_atoms_move_out_from_slab_middle_A": [{"Se": 0.01}, {"Se": 0.0}], "moment_within_spheres_of_topmost_atoms_μB": [{"Ta": 0.38}, {"Ta": 0.39}], "their_moment_within_spheres_in_the_crystal_μB": [{"Ta": 0.39}, {"Ta": 0.4}]}, "measured": ["Measured on TaSe2 (P63/mmc): work function 5.5 eV (film, 4 layers, in-situ ultraviolet photoemission)."], "ground_state": {"method": "r²SCAN+rVV10", "program": "dft", "energy_above_hull_meV_per_atom": 0, "magnetic_order": "ferromagnetic", "kind_of_order_is_decided_in_this_method": false}, "notes_on_the_results": {"notes": ["Another cut of this face gives 0.19 J/m², as the mean of its two sides.", "The remaining notes are on the crystal's structure and ground state.", "The magnetic order is undecided, since the lowest states are too close to rank with confidence. DFT often gives a metal weak moments that the real one lacks, so this one's may not be real.", "Spin–orbit coupling takes the ground state's density of states at the Fermi level from 0.45 to 0.61 per eV per atom. So large a change may come from a sharp peak, and is then unreliable.", "Spin–orbit coupling takes the ground state's largest spin moment from 0.41 to 0.27 μB."]}, "run_times": {"this_property": ["The learned potential PET-OMat, first guess at the structure, which DFT may not use (12 atoms): 9 s on 4 vCPUs (Intel Xeon).", "The learned potential PET-OMat, screening and relaxations of candidate slabs (at most 96 atoms, 12 faces): 2.7 min on 16 vCPUs (Intel Xeon).", "r²SCAN+rVV10 relaxation in a fixed cell, 2 runs (12 atoms, 121 k-points, spin-polarised, cell with vacuum): 23 s (3 steps) and 26 s (4 steps) on 16 vCPUs (AMD EPYC).", "r²SCAN+rVV10 single point, 3 runs (12 atoms, spin-polarised): from 25 s (256 k-points, cell with vacuum) to 44 s (768 k-points) on 16 vCPUs (AMD EPYC), summing to 1.8 min.", "Together these used 85 vCPU-minutes.", "These runs were for 2 cuts of its faces together."]}}